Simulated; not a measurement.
{"formula": "YCu3Au2", "space_group": "P6/mmm", "property": "relaxed structure and formation energy", "method": {"name": "r²SCAN", "program": "our DFT code", "known_error": "On alloys and other crystals with few anions or none in our tests, it missed measured formation enthalpies by 0.05 eV per atom and volumes by 1.5% on average. Its competing phases and elements may have used any of our builds. Put on one zero, their energies agreed within 0.13 meV per atom in nine of ten, but about one magnetic run in fifty ended in another state."}, "notes": ["A learned potential took the relaxation's first steps, and DFT finished it. No distortion of lower symmetry was looked for, except any that an order of spins or orbitals brings, so the crystal may be unstable against one.", "The values with spin–orbit coupling rest on a further run, with no atom moved. All the others leave it out. In our tests on six compounds, our DFT code and VASP differed by 0.01 eV per atom on average in the coupling's effect on the formation energy.", "The hull is built from a list of measured and predicted phases of these elements, in the same method. Most of those were relaxed by a learned potential and then loosely by DFT, which in a few left the potential's cell as it was.", "In our tests the cohesive energies of 22 transition metals missed by 0.4 eV per atom on average, and a compound carries its elements' errors in proportion.", "The states at the Fermi level are averaged over about 0.1 eV.", "The formation energy is relative to hcp Y (ferromagnetic in r²SCAN, unlike the real metal; the moments lower that metal by about 40 meV per Y atom), fcc Cu and fcc Au.", "Our list of phases has no other structure of this formula, so none was compared."], "structure": {"cell": {"a": 5.188, "c": 4.325}, "sites": [["Y", "1a", 0, 0, 0], ["Cu", "3g", 0.5, 0, 0.5], ["Au", "2c", "1/3", "2/3", 0]], "relaxed_in": "r²SCAN", "before_relaxation": {"source": "a calculated one from the Alexandria database", "space_group": "P6/mmm", "cell": {"a": 5.193, "c": 4.321}, "sites": [["Y", "1a", 0, 0, 0], ["Cu", "3g", 0.5, 0, 0.5], ["Au", "2c", "1/3", "2/3", 0]]}}, "values": {"formation_energy_eV_per_atom": -0.375, "energy_above_hull_meV_per_atom": 84, "cohesive_energy_eV_per_atom": 4.15, "band_gap_eV": 0.0, "states_at_fermi_level_per_eV_per_atom": 0.39, "unenhanced_sommerfeld_coefficient_mJ_per_K2_per_mol_of_atoms": 0.91, "density_g_per_cm3": 11.09, "volume_Å3_per_atom": 16.8, "magnetic_order": "none", "formation_energy_with_spin_orbit_eV_per_atom": -0.396, "band_gap_with_spin_orbit_eV": 0.0, "states_at_fermi_level_with_spin_orbit_per_eV_per_atom": 0.39, "dimensions_of_bonding": 3, "is_polar": false, "nearest_neighbours_Å": {"Cu–Cu": 2.59, "Cu–Au": 2.63, "Y–Au": 3.0}, "neighbours": {"Y": "6 Au at 3.00 Å and 12 Cu at 3.38 Å", "Cu": "4 Cu at 2.59 Å, 4 Au at 2.63 Å and 4 Y at 3.38 Å [icosahedron]", "Au": "6 Cu at 2.63 Å, 3 Y at 3.00 Å and 3 Au at 3.00 Å"}, "lowest_mixture_of_other_formulas": [{"formula": "YAu2", "space_group": "I4/mmm", "share_of_atoms": 0.5, "formation_energy_eV_per_atom": -0.919, "structure_is_from": "the Materials Project"}, {"formula": "Cu", "share_of_atoms": 0.5}], "energy_above_that_mixture_meV_per_atom": 84}, "notes_on_the_results": {"notes": ["No lower state came from starting with parallel or opposed spins."]}, "run_times": {"relaxation_and_ground_state": ["The learned potential PET-MAD, first guess at the structure, which DFT may not use (6 atoms): 12 s on 4 vCPUs (AMD EPYC).", "Our DFT code, r²SCAN single point, 10 runs: from 6 s (6 atoms, 392 k-points, light settings) to 30 s (12 atoms, 192 k-points, spin-polarised, light settings) on 4 vCPUs (AMD EPYC), summing to 2.2 min.", "Our DFT code, r²SCAN relaxation (6 atoms, 441 k-points, 5 steps): 14 s on 4 vCPUs (AMD EPYC).", "Our DFT code, r²SCAN relaxation (6 atoms, 1,200 k-points, 4 steps): 11 s on 16 vCPUs (AMD EPYC).", "Our DFT code, r²SCAN single point with band energies (6 atoms, 576 k-points, bands at 192 k-points): 13 s on 4 vCPUs (AMD EPYC).", "Our DFT code, r²SCAN single point with density of states (6 atoms, 252 k-points, 2,016-point k-mesh for the density of states): 9 s on 4 vCPUs (AMD EPYC).", "Our DFT code, r²SCAN+SOC single point with density of states (6 atoms, 252 k-points, 2,016-point k-mesh for the density of states): 13 s on 16 vCPUs (AMD EPYC).", "Together these used 18 vCPU-minutes."]}}